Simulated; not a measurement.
{"formula": "IrIn6Sb2", "space_group": "P-62m", "property": "orbital make-up of the electronic states", "method": {"name": "r²SCAN+rVV10, with Löwdin's projections of the states", "program": "our DFT code", "known_error": "In our tests on 61 crystals, our DFT code and VASP agreed within 0.05 eV on a centre and 1 point on a share nine times in ten, but another choice of orbitals often changes a share by 10 to 60% of itself, and typically moves a centre by 0.1 eV, or by 0.3 for an early metal's d and 0.7 for a metal's p."}, "notes": ["Our DFT code projects the states on free atoms' orbitals, made orthogonal by Löwdin's method, and our own script averages over energy, so counts and shares are approximate.", "A shell's centre is the mean energy of the middle 80% of its filled states, over all its element's atoms, and its marks are the means around their 10% and 90% points. Its count includes its share of the bonds, so a formally empty shell has one too.", "Energies are from the Fermi level, and states are counted down to −12 eV, or −17 for In 5s, In 5p, Sb 5s and Sb 5p. A shell may have gaps between its marks, so its centre is a mean and needn't be a level. Weight in a distant band can pull a mark far out, and the centre too.", "Densities of states are of both spins, and are converged to about 5%, except beside narrow peaks and in dips. Those at the Fermi level are averaged over about 0.1 eV, so beside a steep edge they take in its tail.", "The rest of the states lies in shells that aren't named, such as most elements' outer s, or in no orbital, as between the atoms. Most metals' empty p shells aren't projected on, so their neighbours' counts and shares take in part of that weight.", "These states are calculated without spin–orbit coupling, which would split In 5p, Ir 5d and Sb 5p."], "structure": {"cell": {"a": 7.724, "c": 4.257}, "sites": [["Ir", "1a", 0, 0, 0], ["In", "3f", 0.3661, 0, 0], ["In", "3g", 0.763, 0, 0.5], ["Sb", "2d", "1/3", "2/3", 0.5]], "relaxed_in": "r²SCAN+rVV10", "starting_structure": "a calculated one from the Alexandria database"}, "values": {"filled_shells": {"Ir 5d": {"electrons_per_atom": 8.2, "centre_eV": -2.75, "lower_mark_eV": -4.6, "upper_mark_eV": -1.3}, "In 5s": {"electrons_per_atom": 1.3, "centre_eV": -5.0, "lower_mark_eV": -9.0, "upper_mark_eV": -0.9}, "In 5p": {"electrons_per_atom": 1.7, "centre_eV": null, "lower_mark_eV": null, "upper_mark_eV": -0.8}, "Sb 5s": {"electrons_per_atom": 1.6, "centre_eV": -9.18, "lower_mark_eV": -11.1, "upper_mark_eV": -3.7}, "Sb 5p": {"electrons_per_atom": 3.3, "centre_eV": -3.17, "lower_mark_eV": -6.7, "upper_mark_eV": -0.9}}, "states_at_the_fermi_level_per_eV_per_atom": 0.34, "mean_states_per_eV_per_atom_in_ranges_from_the_fermi_level": {"−1.5 to 0 eV": 0.41, "−0.3 to 0 eV": 0.44, "0 to 0.3 eV": 0.38, "0 to 1.5 eV": 0.42}, "shares_at_the_fermi_level_percent": {"In 5p": 35, "In 5s": 26, "Sb 5p": 16, "Ir 5d": 14, "Sb 5s": 5, "the rest": 4}, "states_at_the_fermi_level_per_eV_per_atom_of_its_element": {"Ir 5d": 0.43, "In 5s": 0.13, "In 5p": 0.18, "Sb 5s": 0.069, "Sb 5p": 0.24}}, "ground_state": {"method": "r²SCAN+rVV10", "program": "our DFT code", "energy_above_hull_meV_per_atom": 116, "magnetic_order": "none"}, "notes_on_the_results": {"notes": ["Part of In 5p lies far down, among the s bands, which pull its lower mark down to −9.7 eV, and can pull its centre too, which comes out at −4.18 eV, so neither is given as a value.", "Within 1.5 eV of the Fermi level the density of states, per eV and atom and averaged over about 0.1 eV, is highest (0.57) at the upper end of that range. Within 1.5 eV of the Fermi level it is lowest (0.31) at −0.70 eV."]}, "run_times": {"this_property": ["Our DFT code, r²SCAN+rVV10 single point with density of states (9 atoms, 288 k-points, 1,600-point k-mesh for the density of states): 43 s on 16 vCPUs (Intel Xeon)."]}}